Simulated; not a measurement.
{"formula": "SrCaCe2As4", "space_group": "P2/m", "property": "refractive index and optical absorption", "method": {"name": "r²SCAN+rVV10 by independent particles, moved to HSE06's gap, without excitons, local fields, phonons or spin–orbit coupling", "program": "dft", "known_error": "In our tests on 54 crystals with direct gaps over 1.2 eV, it missed the refractive index measured below the gap by 3% on average, while Abbe numbers were about a quarter too high, and absorption near the edge was often only half the measured."}, "notes": ["r²SCAN+rVV10 misplaces the f levels of Ce, so the transitions from or to them are unreliable.", "The onsets share the error of HSE06's gap. In our three tests on gaps that end in an empty f level, HSE06 without spin–orbit coupling lay 0 to 1.1 eV above the measured optical gap.", "The remaining notes are on the crystal's structure and ground state.", "r²SCAN leaves the 4f electron of trivalent Ce at the Fermi level, which can make an insulator a metal. A partly filled 4f shell has several states in r²SCAN, and a calculation can end in one that is up to 0.1 eV per atom above the lowest."], "caution": "Some of these results are doubtful; see the notes after them.", "structure": {"cell": {"a": 7.357, "b": 4.269, "c": 7.393, "beta": 109.58}, "sites": [["Sr", "1a", 0, 0, 0], ["Ca", "1f", 0, 0.5, 0.5], ["Ce", "1e", 0.5, 0.5, 0], ["Ce", "1g", 0.5, 0, 0.5], ["As", "2m", 0.2709, 0, 0.7534], ["As", "2n", 0.275, 0.5, 0.2618]], "relaxed_in": "r²SCAN+rVV10", "starting_structure": "a calculated one from the Alexandria database"}, "values": {"refractive_index_at_long_wavelengths": 3.67, "electronic_permittivity": 13.5, "refractive_index_at_589_nm": 3.19, "refractive_index_at_589_nm_by_polarisation": {"along c": 3.32, "along b": 3.28, "perpendicular to the bc plane": 3.03}, "birefringence_at_long_wavelengths": 0.419, "birefringence_at_589_nm": 0.291, "abbe_number": null, "onset_of_direct_absorption_at_1_per_μm_eV": 1.2, "onset_above_band_gap_eV": 0.13, "onset_of_direct_absorption_at_10_per_μm_eV": 1.4, "direct_absorption_at_589_nm_per_μm": 52, "efficiency_of_an_ideal_solar_cell_0.5_μm_thick_by_direct_absorption_percent": 28.9}, "ground_state": {"method": "r²SCAN+rVV10", "program": "dft", "energy_above_hull_meV_per_atom": 9, "magnetic_order": "none"}, "notes_on_the_results": {"notes": ["Every transition is moved up by 0.36 eV, which makes the least direct gap 1.08 eV, as in HSE06. That is also its band gap, to within 0.02 eV.", "The transition across r²SCAN+rVV10's least direct gap, at Γ, is forbidden or nearly so: its Kane energy 2|p|²/m is under 0.01 eV. The first transition at that point whose mean Kane energy is 1 eV or more lies 0.57 eV higher.", "The polarisations' onsets lie close together: their spread, from where one reaches 1 per μm to where all do, is 0.05 eV.", "Up to 8 eV, the mean ε₂, smoothed by 0.1 eV, has peaks of 20 at 1.9 eV and 11 at 5.9 eV.", "Light of 589 nm lies above the direct gap, so the index there is the real part of a complex one, which we haven't tested and which can change fast with the wavelength. The mean index doesn't rise from 656 nm to 486, where it is 4.43 and 2.80, so it has no Abbe number.", "Sunlight (AM1.5G) offers 44.8 mA/cm² above the band gap of 1.07 eV, of which a film 500 nm thick on a mirror, with no reflection at its front, absorbs 40.4. With only the radiative loss of a perfect absorber with that gap, a film's efficiency would be 28.9%.", "Spin–orbit coupling, which is left out, narrows the band gap by 0.08 eV, and may move the onsets by as much.", "The remaining notes are on the crystal's structure and ground state.", "At its size, the gap in r²SCAN+rVV10 is typically 20 to 40% too narrow, by our tests, and can be under half the real one.", "Its Ce comes out tetravalent, with no moment, which is doubtful in a compound without N, O, F or Cl: in our tests Ce was trivalent in all 30 such compounds that had a gap and a measured structure, though most of their formulas ask for that. So the real crystal, if it exists, may have moments on Ce, and then a narrower gap or none, whatever the method's usual error."]}, "run_times": {"this_property": ["HSE06 single point with band energies (8 atoms, 80 k-points, bands at 5 k-points): 5.1 min on 16 vCPUs (Intel Xeon).", "r²SCAN+rVV10 single point with independent-particle optics (8 atoms, 128 k-points, 126 bands, k·p interpolation between the k-points): 2.1 min on 4 vCPUs (Intel Xeon).", "r²SCAN+rVV10 single point with independent-particle optics (8 atoms, 128 k-points, 1 k-point for the optics, 47 empty bands): 67 s on 4 vCPUs (Intel Xeon).", "Together these used 95 vCPU-minutes."]}}